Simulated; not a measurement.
{"formula": "YAlO3", "space_group": "P6_3/mmc", "property": "the gap's shift by zero-point motion and by warming, and its slope", "method": {"name": "the gap with temperature, starting from the crystal as relaxed in r²SCAN", "program": "VASP 6.6.1; our DFT code; the learned potential PET-OMAD; the learned potential PET-MAD", "settings": {"functional": "r2SCAN"}, "run_in": "r²SCAN", "in_general": "Second-order perturbation theory (Allen, Heine and Cardona, non-adiabatic) shifts the ground state's band edges by PBEsol's or r²SCAN's harmonic phonons, corrected for long polar waves. Thermal expansion comes from a learned potential, which relaxes the crystal itself, and its effect from the ground state's method. Anharmonicity, spin–orbit coupling and excitons are omitted. PBE's zero-point shifts mostly lie within 25% of measured ones (Miglio and others, 2020), and slopes are usually too gentle. A run that names no functional takes r²SCAN where the tool allows that for the crystal, and otherwise PBEsol. In our tests on 15 crystals, r²SCAN's zero-point shifts were 40% over measured ones at the median. PBEsol's shifts are ABINIT's or Quantum ESPRESSO 7.5's, with our own pseudopotentials. r²SCAN's are VASP's, from displaced supercells. Our scripts join the sums and work out α, the expansion, supercells' force constants and, outside ABINIT, the longest waves.", "caveats": ["This hexagonal YAlO₃ follows an early report. A later study finds that compound to hold carbonate."]}, "structure": {"cell": {"a": 3.456, "c": 11.365}, "sites": [["Y", "2a", 0, 0, 0], ["Al", "2c", "1/3", "2/3", 0.25], ["O", "2b", 0, 0, 0.25], ["O", "4f", "1/3", "2/3", 0.0916]], "relaxed_in": "r²SCAN", "starting_structure": "a calculated one from the Materials Project"}, "values": {"zero-point_shift_of_the_gap_with_r²SCAN's_phonons_in_meV": null, "shift_of_the_gap_at_300_K_from_the_static_crystal's_with_r²SCAN's_phonons_in_meV": null, "change_of_the_gap_with_temperature_near_300_K_with_r²SCAN's_phonons_in_meV/K": null, "change_of_the_gap_with_temperature_near_300_K_at_a_fixed_lattice_with_r²SCAN's_phonons_in_meV/K": null, "zero-point_shift_of_the_gap_at_a_fixed_lattice_with_r²SCAN's_phonons_in_meV": null, "shift_of_the_gap_at_300_K_at_a_fixed_lattice_with_r²SCAN's_phonons_in_meV": null, "band_gap_at_300_K_with_r²SCAN's_phonons_in_eV": null, "Fröhlich_coupling_α_of_the_more_strongly_coupled_carrier_with_r²SCAN's_phonons": null}, "notes_on_the_results": {"notes": ["The gap with temperature, by the non-adiabatic theory of Allen, Heine and Cardona in VASP, with r²SCAN's electrons and harmonic phonons in the ground state's own cell: no result. In r²SCAN it has an imaginary phonon, of 18i meV, away from Γ, so there are no harmonic vibrations to average over. That phonon's wave vector is (0.333, 0.333, 0), in the reciprocal axes of the printed cell."]}, "run_times": {"this_calculation": ["Our DFT code, r²SCAN single point (10 atoms, 98 k-points): 4 s on 4 vCPUs (AMD EPYC).", "Our DFT code, r²SCAN DFPT permittivity and Born charges with their ground state (10 atoms, 98 k-points, 98-point k-mesh for the density and further k-points of its own for the field's response): 20 s on 4 vCPUs (AMD EPYC).", "The learned potential PET-OMAD, relaxation, and quasi-harmonic phonons in supercells (10-atom unit cell): 39 s on 4 vCPUs (Intel Xeon).", "The learned potential PET-MAD, relaxation, and quasi-harmonic phonons in supercells (10-atom unit cell): 58 s on 4 vCPUs (Intel Xeon)."]}}